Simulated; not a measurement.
{"formula": "Nd4InSbS9", "space_group": "P4_32_12", "property": "a calculation that gave no result", "of": "a lanthanide's 4f levels, the gap with them, and whether a valence holds", "method": {"name": "r²SCAN+U on the 4f shell, starting from the crystal as relaxed in r²SCAN", "program": "our DFT code", "settings": {"U": 5, "valence": 3}, "in_general": "The crystal is recalculated, unmoved, with U on the 4f electrons, their spins usually parallel, without spin–orbit coupling or multiplets. Gaps are mostly too narrow: at U = 5 eV, EuO gets 0.3 eV in its measured cell, against 0.9 measured (Steeneken, arXiv:1203.6771), and less if relaxed without U. Trivalent ions' 4f levels lie too low against anions' states (empty ones by 1.5–2.5 eV in four oxides), widening Ce³⁺'s gaps. Our DFT code or VASP gives the states and their weights on the 4f shell, and our own scripts steer the shell to its valence and read the levels from those weights.", "caveats": ["Our PAW files hold the 4f electrons of Nd in the core, as those of a trivalent ion, so its 4f moments and levels are left out unless a method treats that shell by name."]}, "notes": ["Its times may leave out other runs that it had begun."], "structure": {"cell": {"a": 10.209, "c": 28.038}, "sites": [["Nd", "8b", -0.0006, 0.2346, 0.3007], ["Nd", "8b", 0.0099, 0.3482, 0.4476], ["Nd", "8b", 0.057, 0.7262, 0.5934], ["Nd", "8b", 0.0599, 0.2748, 0.5892], ["In", "8b", 0.0118, 0.7951, 0.4537], ["Sb", "8b", 0.0093, 0.1368, 0.8065], ["S", "4a", 0.1949, 0.1949, 0], ["S", "4a", 0.8189, 0.8189, 0], ["S", "8b", -0.0017, 0.4968, 0.7821], ["S", "8b", 0.0048, 0.6013, 0.4016], ["S", "8b", 0.0042, 0.9854, 0.398], ["S", "8b", 0.0133, 0.1729, 0.7119], ["S", "8b", 0.0213, 0.812, 0.7], ["S", "8b", 0.1755, 0.7015, 0.8737], ["S", "8b", 0.1881, 0.2984, 0.3721], ["S", "8b", 0.1974, 0.7987, 0.9928]], "relaxed_in": "r²SCAN", "starting_structure": "a measured one from the Crystallography Open Database"}, "notes_on_the_results": {"notes": ["The calculation needed more memory than a run is given here."]}, "run_times": {"this_calculation": ["Our DFT code, r²SCAN+U ground state, after a search of 4f occupations in PBEsol+U, out of memory (120 atoms, 4 k-points, spin-polarised): 5.3 h on 32 vCPUs (AMD EPYC)."]}}